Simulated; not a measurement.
{"formula": "Ag2Sc2HfS6", "space_group": "P-31m", "property": "Seebeck coefficient against doping and temperature", "of": {"carriers": "holes"}, "method": {"name": "Boltzmann equation at a constant relaxation time, on r²SCAN's bands with spin–orbit coupling", "program": "The DFT code and BoltzTraP2 26.3.1", "known_error": "In our only tests with gaps over 1 eV in r²SCAN, on three oxides and TiCoSb, whose gaps reach 2.2 eV, it fell short of all 14 measured coefficients, typically by a third."}, "notes": ["BoltzTraP2 interpolated the bands from 571 k-points that symmetry leaves distinct, and misses further points near the edges by about 1 meV.", "Each mass is that of one parabolic band with as many holes and the same conductivity or Seebeck coefficient. Those are of the holes alone, and count the undoped crystal's own among them.", "The values without an axis are for grains of all orientations side by side.", "While one sign of carrier conducts, the coefficient depends on how the relaxation time changes with energy, and not on its length. The second set of values has scattering in proportion to the density of states, which in doped crystals missed measurements by more, nearly always falling short, and sometimes had the wrong sign.", "The highest power factor is sought among the dopings of 10¹⁷ to 10²¹ per cm³ that give the coefficient the carriers' own sign, and leave the Fermi level within 0.5 eV of the gap.", "Doping only moves the Fermi level in the static crystal's bands, which is crude at 10²¹ per cm³. Phonon drag and polarons are left out, and whether the crystal can be so doped or so heated isn't calculated.", "The remaining notes are on the crystal's structure and ground state.", "r²SCAN puts Cu's and Ag's filled d levels too high, so such a compound's gap is typically 0.6 to 1.1 eV too narrow, and can close."], "caution": "Some of these results are doubtful; see the notes after them.", "structure": {"cell": {"a": 6.383, "c": 6.392}, "sites": [["Ag", "2c", "1/3", "2/3", 0], ["Sc", "2d", "1/3", "2/3", 0.5], ["Hf", "1b", 0, 0, 0.5], ["S", "6k", 0.3284, 0, 0.2735]], "relaxed_in": "r²SCAN", "starting_structure": "a calculated one from the Alexandria database"}, "values": {"net_doping_per_cm3": [1e+18, 1e+19, 1e+20, 1e+21], "seebeck_coefficient_microvolt_per_K": {"300 K": [628, 430, 238, 63], "600 K": [697, 499, 301, 110], "900 K": [711, 537, 339, 147]}, "seebeck_coefficient_with_scattering_by_density_of_states_microvolt_per_K": {"300 K": [480, 291, 160, 58], "600 K": [642, 445, 259, 90], "900 K": [664, 497, 302, 112]}, "seebeck_coefficient_by_axis_microvolt_per_K": {"a": {"300 K": [617, 421, 234, 65], "600 K": [698, 500, 303, 114], "900 K": [701, 540, 343, 151]}, "c": {"300 K": [639, 440, 243, 60], "600 K": [697, 498, 300, 106], "900 K": [722, 534, 336, 142]}}, "conductivity_over_relaxation_time_1e18_per_ohm_m_s": {"300 K": [0.047, 0.47, 4.6, 44], "600 K": [0.044, 0.44, 4.4, 42], "900 K": [0.043, 0.42, 4.1, 39]}, "conductivity_over_relaxation_time_by_axis_1e18_per_ohm_m_s": {"a": {"300 K": [0.036, 0.35, 3.4, 32], "600 K": [0.033, 0.33, 3.2, 31], "900 K": [0.032, 0.31, 3.1, 30]}, "c": {"300 K": [0.069, 0.69, 7.0, 67], "600 K": [0.067, 0.67, 6.7, 63], "900 K": [0.064, 0.63, 6.2, 58]}}, "undoped_seebeck_coefficient_microvolt_per_K": {"600 K": 118, "900 K": 108}, "undoped_seebeck_coefficient_with_scattering_by_density_of_states_microvolt_per_K": {"600 K": -117, "900 K": -24}, "undoped_seebeck_coefficient_by_axis_microvolt_per_K": {"a": {"600 K": -163, "900 K": -100}, "c": {"600 K": 579, "900 K": 463}}, "undoped_conductivity_over_relaxation_time_1e18_per_ohm_m_s": {"600 K": 9.6e-05, "900 K": 0.0097}, "undoped_conductivity_over_relaxation_time_by_axis_1e18_per_ohm_m_s": {"a": {"600 K": 8.9e-05, "900 K": 0.0092}, "c": {"600 K": 0.00011, "900 K": 0.011}}, "undoped_carriers_of_each_sign_per_cm3": {"600 K": 1200000000000000.0, "900 K": 1.3e+17}, "fermi_level_below_the_valence_band_top_eV": {"300 K": [-0.1, -0.04, 0.03, 0.15], "600 K": [-0.28, -0.16, -0.03, 0.14], "900 K": [-0.47, -0.29, -0.11, 0.12]}, "conductivity_mass_in_electron_masses": {"300 K": [0.6, 0.61, 0.61, 0.64], "600 K": [0.64, 0.64, 0.64, 0.67], "900 K": [0.68, 0.68, 0.68, 0.72]}, "seebeck_mass_in_electron_masses": {"300 K": [2.8, 2.8, 2.9, 2.1], "600 K": [2.4, 2.4, 2.4, 2.0], "900 K": [2.2, 2.2, 2.2, 2.0]}, "highest_power_factor_over_relaxation_time_1e10_W_per_m_K2_s": {"300 K": 31, "600 K": 59, "900 K": 85}, "doping_at_that_power_factor_per_cm3": {"300 K": 3e+20, "600 K": 5e+20, "900 K": 7e+20}, "seebeck_coefficient_at_that_power_factor_microvolt_per_K": {"300 K": 161, "600 K": 171, "900 K": 171}, "gap_of_these_bands_eV": 1.24}, "ground_state": {"method": "r²SCAN", "program": "dft", "energy_above_hull_meV_per_atom": 20, "magnetic_order": "none"}, "notes_on_the_results": {"notes": ["The undoped crystal's own electrons and holes change the coefficient by 10 μV/K or more up to 10¹⁸ per cm³ at 900 K, and the second set's often at heavier doping and lower temperature too. Those values hang on the gap, and on giving electrons and holes the same relaxation time. r²SCAN usually makes a gap too narrow. HSE06 gives these bands a gap of 1.82 eV.", "The bands have a gap of 1.24 eV, against a gap of 1.26 eV without spin–orbit coupling.", "Within 0.3 eV of their top, the valence bands have maxima at A (one valley), at M (one valley, 0.04 eV lower), at M (2 valleys, 0.04 eV lower) and at A (one valley, 0.05 eV lower). Valleys with a barrier of under 15 meV between them count as one.", "The undoped values hang on the gap, and the coefficient above all on the assumption that electrons and holes have the same relaxation time. At 600 and 900 K the two sets disagree even in its sign, so the bands alone don't settle it. At 600 K they hold only for a perfect crystal, since a real one's defects can outnumber so few carriers. At 600 K the coefficient can be tens of μV/K off, since the sums count no state over 18 kT from the Fermi level. At 300 K the gap is too wide for the sums to give them.", "The remaining notes are on the crystal's structure and ground state.", "The crystal's relaxation began in space group C2/m with 11 atoms in the primitive cell, and ended within 0.03 Å of the higher symmetry of space group P-31m."]}, "run_times": {"this_property": ["r²SCAN+SOC single point with band energies, 3 runs (11 atoms, 36 k-points): from 16 s (bands at 55 k-points) to 79 s (bands at 258 k-points) on 16 vCPUs, summing to 2.2 min.", "BoltzTraP2, band interpolation and Boltzmann transport (11 atoms, 8 bands, 571 irreducible k-points): 7 s on 4 vCPUs (AMD EPYC).", "BoltzTraP2, band interpolation and search for valleys (11 atoms, 8 bands, 571 irreducible k-points): 5 s on 4 vCPUs (AMD EPYC).", "Together these used 36 vCPU-minutes."]}}